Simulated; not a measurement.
{"formula": "Na3Cr2ZrTe6", "space_group": "C2/m", "property": "plasma frequency and Fermi velocity", "method": {"name": "r²SCAN+rVV10", "program": "The DFT code and BoltzTraP2 26.3.1", "known_error": "In our tests on 28 metals, its plasma frequencies missed the measured ones by 13% in the median and were mostly too high, most of all in the magnets Fe and FeSn, at 1.7 and 2.6 times the measured."}, "notes": ["BoltzTraP2 interpolated the bands from 1379 irreducible k-points. The sums over the Fermi surface are at 300 K, without spin–orbit coupling. The plasma frequency is Drude's, unscreened. All electrons are taken to have one mean free path λ, which isn't calculated. Correlations that make electrons heavier are left out.", "These are the figures of the magnetic order that is given, and can change much with that order.", "The remaining notes are on the crystal's structure and ground state.", "r²SCAN+rVV10 can give a metal moments that are too large, or that the real one lacks, and can choose the wrong order.", "r²SCAN puts the magnetic metals Cr, Fe and Co too low in energy beside many of their compounds, so this crystal's energy above the hull may be too high."], "values": {"plasma_frequency_eV": 1.07, "rms_fermi_velocity_1e5_m_per_s": 1.66, "resistivity_times_mean_free_path_1e-16_ohm_m2": 77.8, "lowest_plasma_frequency_eV": 0.74, "highest_plasma_frequency_eV": 1.22, "resistivity_times_mean_free_path_along_best_axis_1e-16_ohm_m2": 63.7, "resistivity_times_mean_free_path_along_worst_axis_1e-16_ohm_m2": 132, "spin_polarisation_of_current_percent": 100}, "structure": {"cell": {"a": 7.146, "b": 12.367, "c": 7.753, "beta": 108.02}, "sites": [["Na", "2a", 0, 0, 0], ["Na", "4g", 0, 0.3368, 0], ["Cr", "4h", 0, 0.1671, 0.5], ["Zr", "2d", 0, 0.5, 0.5], ["Te", "4i", 0.2276, 0, 0.7132], ["Te", "8j", 0.2427, 0.3284, 0.7139]], "relaxed_in": "r²SCAN+rVV10", "starting_structure": "a calculated one from the Alexandria database"}, "ground_state": {"method": "r²SCAN+rVV10", "program": "dft", "energy_above_hull_meV_per_atom": 36, "magnetic_order": "ferromagnetic"}, "notes_on_the_results": {"notes": ["The plasma frequency is 1.22 eV along b, 1.19 along a and 0.74 normal to the ab plane, with a root mean square of 1.07.", "The resistivity times λ is 63.7 × 10⁻¹⁶ Ω m² along b, 65.3 at 4° from a and 132 at 4° from the normal to the ab plane, with a harmonic mean of 77.8.", "The mean plasma frequency is 1.07 eV for the majority spin and 0.00 eV for the minority spin, which add in squares. In these sums the two spins have 0.43 and 0.00 states per eV and atom. With one relaxation time, the current's spin polarisation is 100%, in favour of the majority spin.", "The remaining notes are on the crystal's structure and ground state.", "The ground state's Fermi level lies about 0.2 eV above a gap of about 0.4 eV, with 1 electron between them for every 12 atoms."]}, "run_times": {"this_property": ["r²SCAN+rVV10 single point with band energies, 9 runs (12 atoms, 336 k-points, spin-polarised): from 51 s (bands at 77 k-points) to 2.3 min (bands at 320 k-points) on 16 vCPUs (Intel Xeon), summing to 14 min.", "BoltzTraP2, band interpolation and Boltzmann transport, 4 runs (12 atoms, 7 bands): from 3 s (77 irreducible k-points) to 7 s (1,379 irreducible k-points) on 4 vCPUs (AMD EPYC), summing to 19 s.", "Together these used 3.8 vCPU-hours."]}}